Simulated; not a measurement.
{"film": "amorphous In–Ga–Zn oxide (In:Ga:Zn = 1:1:2)", "defect": "one H in an oxygen vacancy", "method": "Plane-wave PAW DFT in VASP 6.6.1, with the potentials In_d, Ga_d_GW, Zn, O and H, at 450 eV, in a periodic amorphous cell of about 72 metal atoms, made self-consistent at the one k-point (¼, ¼, ¼). Each run begins with a rough one in PBEsol, which in a charged cell gives a BRMIX warning, as it starts from neutral atoms. Every run is a single point at a structure that r²SCAN relaxed in our DFT code, in a cell that a learned potential had quenched. A defect's structure is a minimum from a search about one site. It needn't be the lowest there, nor its charge the stable one. The cell has one defect for about 100 O, and a uniform background cancels any charge. Its O are matched to the perfect film's by the least movement, which also names any vacant site, and a distance from the defect is from the nearest of that site and its H. r²SCAN and LAK are meta-GGAs, and HSE06 is a screened hybrid. A shift is a core electron's binding energy, as XPS sees it, less its element's mean in the perfect cell. An initial-state shift has no hole, and is that of the depth of r²SCAN's 1s level, for the metals too. A shift with the hole comes from the cost in total energy of taking an electron from one atom's O 1s, In 3d, Ga 2p or Zn 2p shell and out of the cell, while the valence electrons relax, without spin, and the atoms and the other core electrons are held. That cost less the 1s level's depth is set against its mean over eight O, or two atoms of that metal, drawn at random from the perfect cell, and the difference is added to the initial-state shift. A defect's cell is aligned with the perfect one on the levels of the half of the atoms that lie furthest from the defect. The atoms described are any hydroxyl's O, the nearest metal to any H on metal and, where electrons are trapped, the nearby metal or pair of metals whose spheres gain most s electrons in r²SCAN. Beside an H, those must also match the metals that hold the electrons in our DFT code. If that leaves no O or no metal, the most changed one is added, which is that within 4 Å whose 1s level the defect moves most, up or down. In, Ga and Zn count as bonded to O within 2.65, 2.35 and 2.5 Å, and to H within 2.45, 2.2 and 2.25, and H to O within 1.3.", "film's_making": "The film is modelled by 8 cubic, periodic and stoichiometric cells of 162 atoms, with no surface and no hydrogen of their own. A learned potential cooled each from a melt, at 30 K/ps from 1,900 to 700 K, at no pressure. Most compositions were cooled more slowly, but those like this one then tend to crystallise. r²SCAN relaxed the cells to zero pressure, though a cube keeps a shear stress of about 1 GPa, and aged them: it put a vacancy (neutral, and +2) or a proton at each O, or a hydride beside each metal atom, relaxed, undid that and relaxed again, and kept any form that was over 0.04 eV lower with no O–O or metal–metal bond. A wider search can still find lower ones. A sputtered or ALD film isn't made so, and its structure may differ.", "known_errors": "An initial-state shift can have the wrong sign beside a defect: in our first 450 or so defects, r²SCAN's hole added 0.4 to 1.0 eV at a hydroxyl, and took 0.3 to 1.0 eV from a metal with trapped electrons, 0.2 ± 0.1 from a hydride's metal and 0.1 ± 0.2 from an O beside a vacancy. Beside a charged defect that was alone, with no free carriers, the shifts would be roughly 0.2 eV higher for each positive charge and lower for each negative one, which can be 100% of them, and that isn't added. The few drawn atoms leave the zero of the shifts with a hole unsure by about 0.04 eV, or 8% of a shift of 0.5 eV. In five defects' cells, a cutoff of 600 eV or four k-points moved r²SCAN's shifts by at most 0.01 eV, or 2% of their mean size. Between gases, such shifts were within about 5% of those of PySCF with all electrons, though each metal had only two or three gases. No larger cell was tried, and no second code has repeated a film.", "lab_check": "Against hydroxyls' measured O 1s shifts in eight crystalline hydroxides and oxyhydroxides, r²SCAN's were 14% (0.16 eV) off on average, mostly too small, which passes our bar of 25%. LAK's and HSE06's were 12% off. In amorphous InGaZnO₄, ZnGa₂O₄ and ZnAl₂O₄, seven separations of O 1s from a metal's line, less the same in that metal's own oxide, were 92% (0.23 eV) off in r²SCAN, which misses that bar, though the sources themselves scatter by 0.1 to 0.3 eV. The shifts of metal–metal bonds in GaSe and InSe had the right sign and were 33% too small, but are too few for a test. No shift at a vacancy or a hydride was checked.", "series": "XPS shifts: single H atoms in oxygen vacancies in amorphous In–Ga–Zn oxide (In:Ga:Zn = 1:1:2)", "cell": {"name": "cell 6, site 116", "atoms_with_no_defect": "In18 Ga18 Zn36 O90", "side_Å": 12.8, "film's_density_g/cm³": 5.67}, "charge": "−1", "hydrogen_is": "H on metal", "metals_about_the_vacant_site_in_the_perfect_film": "InZn3", "atoms_within_4_Å_of_the_defect_or_described_below,_by_their_numbers_in_this_cell,_xyz_in_Å": "the vacant site: -1.07 -0.06 0.56; H 161: 0.00 0.00 0.00; Zn 65: -0.22 1.48 -0.69; Zn 38: 0.02 -1.01 1.47; In 6: -2.25 -1.34 0.13; Zn 62: -2.19 1.20 2.41; O 118: -3.12 0.42 -0.81; O 115: 1.59 0.04 2.03; O 82: -1.35 2.43 1.12; O 86: -0.97 0.02 3.28; O 127: -0.42 0.58 -2.63; O 135: 1.68 2.11 -0.66; Zn 55: 2.60 0.92 0.71; O 153: -1.33 -2.27 -1.62; Zn 47: -0.14 -1.27 -2.82; O 154: 0.24 -2.81 2.03; Zn 67: -4.11 1.71 0.34; O 133: -1.40 2.88 -1.64; Ga 24: 0.82 0.67 3.55; O 142: -4.39 -1.34 1.41; In 15: -2.43 1.09 -2.70; O 91: -4.07 1.47 2.26; O 113: 1.44 -2.40 -2.73", "about_this_form": ["In r²SCAN this form's highest filled level lies over the conduction edge or within 0.3 eV of it, so in a larger cell the band may take its electrons.", "Its H is bonded as at charge +1, and metals nearby trap the two further electrons. Except in Ga-rich films with no In, such forms nearly always lie over their site's form at +1 in HSE06, even with the Fermi level at the conduction edge."], "atoms": [{"line": "O 1s of atom 86", "is": "the most changed O within 4 Å", "neighbours_(and_how_many_O_each_metal_has)": "Zn at 1.91 Å (3 O), Ga at 1.92 Å (4 O), In at 2.22 Å (6 O), Zn at 2.30 Å (3 O)", "from_the_defect_Å": 2.72, "in_the_perfect_film": "Ga at 1.90 Å (4 O), Zn at 1.97 Å (4 O), In at 2.17 Å (6 O), Zn at 2.30 Å (4 O)", "moved_from_there_Å": 0.09, "initial-state_shift_in_r²SCAN_eV": 0.44, "of_which_the_change_from_the_perfect_film_eV": 0.3, "shift_with_the_hole_eV": {"r²SCAN": 0.29, "LAK": 0.28, "HSE06": 0.26}}, {"line": "Zn 2p of atom 65", "is": "the nearest metal to an H on metal", "neighbours": "O at 2.00, 2.07, 2.15 and 2.34 Å; H at 1.64 Å; nearest metal In at 3.02 Å", "from_the_defect_Å": 1.64, "in_the_perfect_film": "O at 2.01, 2.04, 2.14, 2.14 and 2.18 Å; nearest metal Zn at 3.06 Å", "moved_from_there_Å": 0.21, "initial-state_shift_in_r²SCAN_eV": 0.44, "of_which_the_change_from_the_perfect_film_eV": 0.37, "shift_with_the_hole_eV": {"r²SCAN": 0.06, "LAK": 0.08, "HSE06": 0.0}}, {"line": "In 3d of atom 6", "is": "a metal with a share of the trapped electrons", "neighbours": "O at 2.17, 2.18, 2.50 and 2.53 Å; nearest metal Zn at 2.66 Å", "from_the_defect_Å": 1.79, "in_the_perfect_film": "O at 2.07, 2.08, 2.12, 2.12 and 2.26 Å; nearest metal Zn at 2.91 Å", "moved_from_there_Å": 0.42, "s_electrons_gained_in_r²SCAN": 0.27, "initial-state_shift_in_r²SCAN_eV": -0.02, "of_which_the_change_from_the_perfect_film_eV": -0.01, "shift_with_the_hole_eV": {"r²SCAN": -0.81, "LAK": -0.83, "HSE06": -0.92}}], "other_atoms_within_4_Å": {"columns": "the atom (and its neighbours), its distance from the defect in Å, its initial-state shift in r²SCAN, and the change in that from the perfect film, in eV", "rows": ["Zn 38 (3 O and 1 H, was 4 O) 1.71 0.46 0.68", "Zn 62 (3 O, was 4 O) 2.51 0.78 0.68", "O 118 (In2Zn2) 2.52 -0.23 -0.05", "O 115 (GaZn2) 2.58 -0.49 -0.14", "O 82 (Zn4) 2.58 0.19 0.20", "O 127 (InZn3) 2.72 -0.07 -0.12", "O 135 (In2Zn2) 2.78 0.43 -0.07", "Zn 55 (4 O) 2.85 -0.02 0.04", "O 153 (In2Zn2) 3.09 -0.25 -0.09", "Zn 47 (4 O) 3.10 -0.33 -0.13", "O 154 (InZn2) 3.38 -0.73 -0.08", "Zn 67 (4 O) 3.53 0.27 0.03", "O 133 (InGaZn2) 3.60 0.33 0.15", "Ga 24 (4 O) 3.61 -0.21 -0.01", "O 142 (In2GaZn, was In2Ga) 3.66 -0.24 -0.16", "In 15 (6 O) 3.72 0.10 0.07", "O 91 (InZn3) 3.78 0.10 0.08", "O 113 (InZn3, was In2Zn2) 3.91 -0.20 0.12"]}, "initial-state_shifts_in_r²SCAN_of_the_cell's_89_O": {"mean_change_from_the_perfect_film_of_the_12_within_4_Å_eV": 0.01, "greatest_eV": {"here": 1.35, "at_the_same_sites_in_the_perfect_film": 1.36}, "number_over_+0.8_eV": {"here": 2, "at_the_same_sites_in_the_perfect_film": 3}}, "rough_addition_to_the_shifts_beside_the_defect_if_it_were_alone,_with_no_background_or_free_carriers,_as_a_point_charge_in_the_film's_calculated_static_permittivity_eV": -0.23, "mean_seconds_for_one_hole_on_16_vCPUs,_with_the_last_two_starting_from_r²SCAN's_orbitals": {"the start in PBEsol": 300, "r²SCAN": 494, "LAK": 576, "HSE06": 2898}, "run_times": ["r²SCAN ground state, with core levels and field gradients, in VASP, 2 runs (162 atoms): 575 to 591 s each on 16 vCPUs (AMD EPYC).", "single points with a core hole in r²SCAN, then LAK, then HSE06, in VASP, 3 runs (162 atoms): 3,421 to 5,589 s each on 16 vCPUs (AMD EPYC, Intel Xeon).", "LAK ground state, with core levels and field gradients, in VASP (162 atoms): 678 s on 16 vCPUs (AMD EPYC).", "HSE06 ground state, with core levels and field gradients, in VASP (162 atoms): 2,968 s on 16 vCPUs (AMD EPYC)."]}